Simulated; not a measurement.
{"formula": "ReAlSi", "space_group": "P4/nmm", "property": "electric field gradients and quadrupole couplings", "method": {"name": "r²SCAN", "program": "dft", "known_error": "In our tests on 74 crystals, 83 quadrupole couplings of various elements lay typically 10% from the measured ones, and within 25% four times in five, though small ones can be far off."}, "notes": ["The gradients are for atoms at rest. Vzz is the tensor's principal value of largest size. A coupling is the size of eQVzz/h, for the isotope's tabulated quadrupole moment Q (Stone, IAEA, INDC(NDS)-0833, 2021). The gradients are calculated with harder PAW data than usual, which can change the gradients at elements other than Re by about a tenth.", "Spin–orbit coupling is left out, which can move the gradients at and beside Re. In our tests it moved some heavy elements' by next to nothing, and Bi's in Bi₂Se₃ by over half.", "The remaining notes are on the crystal's structure and ground state.", "In an intermetallic compound, boride, carbide or silicide of a transition metal, the gap in r²SCAN can be too wide as well as too narrow."], "values": {"sites": {"Re": {"Vzz_1e21_V_per_m2": -24.5, "asymmetry": 0.0, "Vzz_axis": "along c (towards a neighbouring Si)", "isotope": "187Re", "quadrupole_coupling_size_MHz": 1151, "highest_NQR_line_MHz": 345}, "Al": {"Vzz_1e21_V_per_m2": -1.18, "asymmetry": 0.0, "isotope": "27Al", "quadrupole_coupling_size_MHz": 4.17, "highest_NQR_line_MHz": 1.25}, "Si": {"Vzz_1e21_V_per_m2": -1.98, "asymmetry": 0.0}}}, "structure": {"origin_choice": 2, "cell": {"a": 3.174, "c": 8.043}, "sites": [["Re", "2c", 0.25, 0.25, 0.2314], ["Al", "2c", 0.25, 0.25, 0.5896], ["Si", "2c", 0.25, 0.25, 0.9152]], "relaxed_in": "r²SCAN", "starting_structure": "a calculated one from the Open Quantum Materials Database"}, "ground_state": {"method": "r²SCAN", "program": "dft", "energy_above_hull_meV_per_atom": 0, "magnetic_order": "none"}, "notes_on_the_results": {"notes": ["By Löwdin's projections, Re's d orbitals hold 6.40 electrons, and dxy + dx²−y² − (dxz + dyz)/2 − dz² is −0.16, with z along the axis of Vzz. These counts move charge from anions to cations, so they compare only between sites with like neighbours, and to about 0.03 electron. A positive imbalance makes Vzz more positive, but uneven p orbitals, which aren't counted, often outweigh it."]}, "run_times": {"this_property": ["r²SCAN single point with electric field gradients (6 atoms, 432 k-points, 800 eV cutoff): 13 s on 4 vCPUs (Intel Xeon).", "r²SCAN single point (6 atoms, 432 k-points): 6 s on 4 vCPUs (Intel Xeon).", "Together these used 76 vCPU-seconds."]}}